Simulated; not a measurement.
{"formula": "UTl3", "space_group": "Pm-3m", "property": "Bader charges", "method": {"name": "r²SCAN, with Bader's analysis of the density", "program": "our DFT code", "known_error": "In our tests on over 100 crystals, our DFT code's and VASP's mean charges of an element differed by 0.01 e in the median, and by about 0.3 e at most, in perchlorates, where our DFT code's match a calculation with all the electrons."}, "notes": ["A Bader charge is not an oxidation state: in a salt it's usually smaller, and in an alloy it also counts how the atoms share the space.", "Our own script averages the atoms' charges, and gives any maximum of the density on a bond between two like atoms of a non-metal or metalloid to those atoms.", "Electrons between the atoms, as in an electride, count as an atom's unless the density has a maximum there.", "The values leave out spin–orbit coupling.", "The remaining notes are on the crystal's structure and ground state.", "A partly filled 5f shell has several states in r²SCAN, and a calculation can end in one that is up to 0.1 eV per atom above the lowest, with another gap and another ranking of the magnetic orders. In our tests, r²SCAN's volumes for metals with moments on uranium ran from 4% too small to 7% too large.", "DFT can miss strong correlation in the 5f bands of uranium, so the real states at the Fermi level may be quite different.", "r²SCAN can give a metal moments that are too large, or that the real one lacks, and can choose the wrong order."], "caution": "The crystal's structure or ground state is in some doubt; see the notes after the results.", "values": {"mean_charges_e": {"U": 1.35, "Tl": -0.45}, "mean_basin_volumes_Å3": {"U": 24.4, "Tl": 27.8}}, "structure": {"cell": {"a": 4.758}, "sites": [["U", "1a", 0, 0, 0], ["Tl", "3c", 0, 0.5, 0.5]], "relaxed_in": "r²SCAN", "starting_structure": "a measured one from the Crystallography Open Database"}, "ground_state": {"method": "r²SCAN", "program": "our DFT code", "energy_above_hull_meV_per_atom": 0, "magnetic_order": "antiferromagnetic"}, "notes_on_the_results": {"notes": ["The remaining notes are on the crystal's structure and ground state.", "The ground state's moments on uranium are the spins alone, without the orbital moments that spin–orbit coupling brings. The real moments on uranium, and their order, may be quite different, and in many such metals they vanish."]}, "run_times": {"this_property": ["Our DFT code, r²SCAN single point with Bader charges (8 atoms, 1,024 k-points, spin-polarised): 37 s on 16 vCPUs (AMD EPYC)."]}}